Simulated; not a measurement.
{"formula": "Ba2YTaO6", "space_group": "Fm-3m", "property": "point defect", "of": {"defect": "Zr on Y's site"}, "method": {"name": "DD-RSH-CAM supercell at one k-point, with the atoms held where r²SCAN left them after a search in PBEsol, and corrected for its size", "program": "VASP 6.6.1, with our DFT code for the band gap and the permittivities, and pydefect 0.10.1 for the correction", "known_error": "Seventeen donors' levels were 0.19 eV from measured ones on average, but the six deeper than 0.1 eV were 0.4 off and the worst 1.7."}, "notes": ["Charges from +1 to −1 were calculated, in a supercell of 60 atoms whose images lie 10.4 Å apart. There, at one mean-value k-point, away from Γ, VASP relaxed ten defect structures with PBEsol, and then, with r²SCAN, the best at each charge that the defect held. A relaxation stops, often at its first step in the second functional, once it is predicted to gain under 4 meV more in the first or 8 meV in the second, and that gain is counted. One that runs out of steps may have up to 50 meV left. The size correction (after Kumagai and Oba) uses a static permittivity of 44.", "The remaining notes are on the crystal's structure and ground state.", "In a wide-gap oxide of Ti, V, Nb, Ta, Mo or W, the gap in r²SCAN is typically 0 to 15% below the measured edge of absorption, by our tests."], "caution": "Some of these results are doubtful; see the notes after them.", "structure": {"cell": {"a": 8.458}, "sites": [["Ba", "8c", 0.25, 0.25, 0.25], ["Y", "4a", 0, 0, 0], ["Ta", "4b", 0.5, 0.5, 0.5], ["O", "24e", 0.2643, 0, 0]], "relaxed_in": "r²SCAN", "starting_structure": "a calculated one from the Materials Project"}, "values": {"stable_charges": null, "transition_levels": null}, "ground_state": {"method": "r²SCAN", "program": "our DFT code", "energy_above_hull_meV_per_atom": 0, "magnetic_order": "none"}, "notes_on_the_results": {"notes": ["The perfect crystal gains by a distortion that a defect or a carrier set off in another calculation, so it is probably unstable at 0 K, and these numbers are for the undistorted form.", "VASP then ran DD-RSH-CAM on three of the defect's structures and on the perfect cell, with the atoms held. Those are the states that were stable in r²SCAN or might become so, with any other spin that lay lowest in PBEsol but that neither of the two could hold, and the hybrid hasn't tested any other charge. The valence-band top is the perfect cell's highest level, moved by r²SCAN's step from its k-point to the true top, and the gap of 6.2 eV is DD-RSH-CAM's by our DFT code. These values leave out spin–orbit coupling, which narrows the ground state's gap by 0.07 eV. DD-RSH-CAM's share of exact exchange falls from 100% at short range to 24% at long range, which is the inverse of the crystal's electronic permittivity, and is half way between at 0.3 Å. Where a band edge is made of d levels whose shell isn't full, DD-RSH-CAM's gap can be far too wide: by 1 to 3 eV in the monoxides from MnO to NiO (Liu et al., 2020, J. Phys.: Condens. Matter 32, 015502). In our tests it is 0.7 eV too wide in TiO₂, whose shell is empty, and in LiCoO₂, whose cobalt has no moment, it is 6.5 eV where HSE06 gives 4.2.", "Its levels in DD-RSH-CAM aren't settled, since at a charge of 0 and −1 a carrier has a wide orbital, which in so small a cell gains up to 0.4 eV too much by exchange with itself.", "Counting from the valence-band top, the study from r²SCAN's energies, in HSE06's gap of 5.0 eV, has (+1/0) shallow, under 0.01 eV from the conduction-band bottom by a hydrogen-like model.", "These further numbers aren't settled. By DD-RSH-CAM's own states, at +1, 0 and −1, (+1/0) lies 0.30 eV below the conduction-band bottom, and (0/−1) lies 0.26 eV below the conduction-band bottom. The energy of so spread an electron depends on the cell. At its one k-point, the perfect crystal's lowest empty level lies 0.26 eV above the conduction-band bottom, and the electron gains up to 0.43 eV by exchange with itself.", "Another form of this crystal is 1 meV per atom lower, so this one may be unstable to a distortion that this supercell can't hold."]}, "run_times": {"this_property": ["Our DFT code, r²SCAN DFPT permittivity and Born charges with their ground state (10 atoms, 4×4×4 k-mesh, further k-points of its own for the field's response): 17 s on 4 vCPUs (AMD EPYC).", "Our DFT code, RPA@r²SCAN dielectric matrix at one q-point with its ground state (10 atoms, 4 k-points, 631 empty bands, 150 eV screening cutoff): 8 s on 16 vCPUs (AMD EPYC).", "Our DFT code, DD-RSH-CAM single point (10 atoms, 4×4×4 k-mesh): 16 s on 16 vCPUs (AMD EPYC).", "Our DFT code, HSE06 single point (10 atoms, 4×4×4 k-mesh): 15 s on 16 vCPUs (AMD EPYC).", "Our DFT code, r²SCAN single point with band energies (10 atoms, 5×5×5 k-mesh, bands at 4 k-points): 6 s on 4 vCPUs (AMD EPYC).", "Our DFT code, r²SCAN DFPT Γ-point phonons, permittivity and Born charges with their ground state (10 atoms, 4×4×4 k-mesh, further k-points of its own for the field's response): 40 s on 4 vCPUs (Intel Xeon).", "pydefect, finite-size charge corrections, 15 runs: 2 s each on 4 vCPUs, summing to 30 s.", "Its runs, timed or not, include those on the perfect crystal, and the semilocal search for the defect's structures."]}}